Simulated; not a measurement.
{"series": "A molecule breaks one of a surface atom's bonds (the proton's relay: H₂O; the surface: Si₀.₅Ge₀.₅(100), with OH on each dimer's Si and H on its Ge, on alternate sides of the row; the site: 4; the bond: to *GeH (a dimer bond); the atom's end groups: (OH); the atom's bonds to the solid: 3)", "what_changes": "the etchant", "about": "These values are gathered from the members' own records, and the series may have further members that aren't given here. A pair of members is compared in the methods that have both. The methods disagree on it if two put it in opposite orders, each by more than any stated margin, and it's otherwise too close to tell if one is within that margin. Signs are counted likewise. A percentage is null where the mean size is within the margin. Agreement between methods doesn't show that they're right.", "quantities": [{"quantity": "the barrier from the lowest earlier minimum on the surface to the saddle, in eV", "methods_and_checks": ["Plane-wave PAW DFT on slabs in VASP 6.6.1, with no zero-point terms. A learned potential proposed the structures, r²SCAN+rVV10 converged them, and any other method is a single point on those. Where 17 saddles from the same search were set against experiments, mostly for small molecules on silicon and metals, r²SCAN+rVV10's energy from the gas was off by 0.38 eV on average (70% of their mean size), and too low in 16. Against seven measured activation energies of eliminations from silanes, halodisilanes and germanes in the gas, r²SCAN+rVV10 with zero-point terms was off by 0.18 eV on average (8%), and missed our mark on the changes between like reactions (0.28 eV off, or about 100% of their mean size). On those molecules ωB97M-V (7%) and CCSD(T) (5%) met our marks. The highest step of one atom's removal didn't predict the measured activation energies of eight whole etches of Si and SiO₂, and missed our mark. Three of those, all by halogens or their atoms, had a stage for which no path to a stable product was found, and the other five were off by 0.8 eV on average (about 80%). These checks, and any counts of repeated searches, are from calculations in our DFT code, another code. The quickest 26 of 28 steps that were searched afresh in both codes had the same sort of outcome, though in one a search found only a part of the path. Their r²SCAN+rVV10 barriers and other energies differed by a mean 0.018 eV (under 2%), and by at most 0.05 eV but for two reaction energies (0.13 and 0.28 eV), whose searches probably found different products. The other 2 weren't compared. RPBE has no dispersion term, so can put a state that dispersion binds, as it does a large adsorbed molecule, far too high. The methods' agreement is therefore also counted without it. A value “on a cluster” is a hybrid's on the slab, corrected to the named method on a cluster that is cut from it, and so isn't independent of that hybrid's."], "members": [{"member": "HF", "note": "Its own record lists a doubt.", "r²SCAN+rVV10": 0.91, "HSE06-D3(BJ)": 1.04, "rev-vdW-DF2": 0.88, "RPBE": 1.13}, {"member": "H₂O", "note": "Its own record lists a doubt.", "r²SCAN+rVV10": 1.07, "HSE06-D3(BJ)": 1.16, "rev-vdW-DF2": 1.04, "RPBE": 1.39, "ωB97M-V on a cluster": 1.13}], "agreement": {"margin": 0.03, "all methods but RPBE and ωB97M-V on a cluster": {"on_each_member's_sign": {"agree": 2, "disagree": 0}, "on_each_pair's_order": {"agree": 1, "disagree": 0}}, "all methods": {"on_each_member's_sign": {"agree": 2, "disagree": 0}, "on_each_pair's_order": {"agree": 1, "disagree": 0}}, "HSE06-D3(BJ) against r²SCAN+rVV10": {"on_each_member's_sign": {"agree": 2, "disagree": 0}, "on_each_pair's_order": {"agree": 1, "disagree": 0}, "mean_difference": 0.11, "mean_absolute_difference_as_percent_of_the_mean_size": 11.1, "mean_absolute_difference_in_changes_between_members_as_percent_of_their_mean_size": 25.0}, "rev-vdW-DF2 against r²SCAN+rVV10": {"on_each_member's_sign": {"agree": 2, "disagree": 0}, "on_each_pair's_order": {"agree": 1, "disagree": 0}, "mean_difference": -0.03, "mean_absolute_difference_as_percent_of_the_mean_size": 3.0, "mean_absolute_difference_in_changes_between_members_as_percent_of_their_mean_size": 0.0}, "RPBE against r²SCAN+rVV10": {"on_each_member's_sign": {"agree": 2, "disagree": 0}, "on_each_pair's_order": {"agree": 1, "disagree": 0}, "mean_difference": 0.27, "mean_absolute_difference_as_percent_of_the_mean_size": 27.3, "mean_absolute_difference_in_changes_between_members_as_percent_of_their_mean_size": 62.5}}}, {"quantity": "the largest rise on the whole way from the reactants to the products, any desorption included, in eV", "methods_and_checks": ["Plane-wave PAW DFT on slabs in VASP 6.6.1, with no zero-point terms. A learned potential proposed the structures, r²SCAN+rVV10 converged them, and any other method is a single point on those. Where 17 saddles from the same search were set against experiments, mostly for small molecules on silicon and metals, r²SCAN+rVV10's energy from the gas was off by 0.38 eV on average (70% of their mean size), and too low in 16. Against seven measured activation energies of eliminations from silanes, halodisilanes and germanes in the gas, r²SCAN+rVV10 with zero-point terms was off by 0.18 eV on average (8%), and missed our mark on the changes between like reactions (0.28 eV off, or about 100% of their mean size). On those molecules ωB97M-V (7%) and CCSD(T) (5%) met our marks. The highest step of one atom's removal didn't predict the measured activation energies of eight whole etches of Si and SiO₂, and missed our mark. Three of those, all by halogens or their atoms, had a stage for which no path to a stable product was found, and the other five were off by 0.8 eV on average (about 80%). These checks, and any counts of repeated searches, are from calculations in our DFT code, another code. The quickest 26 of 28 steps that were searched afresh in both codes had the same sort of outcome, though in one a search found only a part of the path. Their r²SCAN+rVV10 barriers and other energies differed by a mean 0.018 eV (under 2%), and by at most 0.05 eV but for two reaction energies (0.13 and 0.28 eV), whose searches probably found different products. The other 2 weren't compared. RPBE has no dispersion term, so can put a state that dispersion binds, as it does a large adsorbed molecule, far too high. The methods' agreement is therefore also counted without it. A value “on a cluster” is a hybrid's on the slab, corrected to the named method on a cluster that is cut from it, and so isn't independent of that hybrid's."], "members": [{"member": "HF", "note": "Its own record lists a doubt.", "r²SCAN+rVV10": 0.91, "HSE06-D3(BJ)": 1.04, "rev-vdW-DF2": 0.88, "RPBE": 1.13}, {"member": "H₂O", "note": "Its own record lists a doubt.", "r²SCAN+rVV10": 1.07, "HSE06-D3(BJ)": 1.16, "rev-vdW-DF2": 1.04, "RPBE": 1.39, "ωB97M-V on a cluster": 1.13}], "agreement": {"margin": 0.03, "all methods but RPBE and ωB97M-V on a cluster": {"on_each_member's_sign": {"agree": 2, "disagree": 0}, "on_each_pair's_order": {"agree": 1, "disagree": 0}}, "all methods": {"on_each_member's_sign": {"agree": 2, "disagree": 0}, "on_each_pair's_order": {"agree": 1, "disagree": 0}}, "HSE06-D3(BJ) against r²SCAN+rVV10": {"on_each_member's_sign": {"agree": 2, "disagree": 0}, "on_each_pair's_order": {"agree": 1, "disagree": 0}, "mean_difference": 0.11, "mean_absolute_difference_as_percent_of_the_mean_size": 11.1, "mean_absolute_difference_in_changes_between_members_as_percent_of_their_mean_size": 25.0}, "rev-vdW-DF2 against r²SCAN+rVV10": {"on_each_member's_sign": {"agree": 2, "disagree": 0}, "on_each_pair's_order": {"agree": 1, "disagree": 0}, "mean_difference": -0.03, "mean_absolute_difference_as_percent_of_the_mean_size": 3.0, "mean_absolute_difference_in_changes_between_members_as_percent_of_their_mean_size": 0.0}, "RPBE against r²SCAN+rVV10": {"on_each_member's_sign": {"agree": 2, "disagree": 0}, "on_each_pair's_order": {"agree": 1, "disagree": 0}, "mean_difference": 0.27, "mean_absolute_difference_as_percent_of_the_mean_size": 27.3, "mean_absolute_difference_in_changes_between_members_as_percent_of_their_mean_size": 62.5}}}, {"quantity": "the saddle's energy from the gas, in eV", "methods_and_checks": ["Plane-wave PAW DFT on slabs in VASP 6.6.1, with no zero-point terms. A learned potential proposed the structures, r²SCAN+rVV10 converged them, and any other method is a single point on those. Where 17 saddles from the same search were set against experiments, mostly for small molecules on silicon and metals, r²SCAN+rVV10's energy from the gas was off by 0.38 eV on average (70% of their mean size), and too low in 16. Against seven measured activation energies of eliminations from silanes, halodisilanes and germanes in the gas, r²SCAN+rVV10 with zero-point terms was off by 0.18 eV on average (8%), and missed our mark on the changes between like reactions (0.28 eV off, or about 100% of their mean size). On those molecules ωB97M-V (7%) and CCSD(T) (5%) met our marks. The highest step of one atom's removal didn't predict the measured activation energies of eight whole etches of Si and SiO₂, and missed our mark. Three of those, all by halogens or their atoms, had a stage for which no path to a stable product was found, and the other five were off by 0.8 eV on average (about 80%). These checks, and any counts of repeated searches, are from calculations in our DFT code, another code. The quickest 26 of 28 steps that were searched afresh in both codes had the same sort of outcome, though in one a search found only a part of the path. Their r²SCAN+rVV10 barriers and other energies differed by a mean 0.018 eV (under 2%), and by at most 0.05 eV but for two reaction energies (0.13 and 0.28 eV), whose searches probably found different products. The other 2 weren't compared. RPBE has no dispersion term, so can put a state that dispersion binds, as it does a large adsorbed molecule, far too high. The methods' agreement is therefore also counted without it. A value “on a cluster” is a hybrid's on the slab, corrected to the named method on a cluster that is cut from it, and so isn't independent of that hybrid's."], "members": [{"member": "HF", "note": "Its own record lists a doubt.", "r²SCAN+rVV10": -0.48, "HSE06-D3(BJ)": -0.23, "rev-vdW-DF2": -0.41, "RPBE": 0.55, "ωB97M-V on a cluster": -0.2}, {"member": "H₂O", "note": "Its own record lists a doubt.", "r²SCAN+rVV10": -0.28, "HSE06-D3(BJ)": -0.1, "rev-vdW-DF2": -0.24, "RPBE": 0.83, "ωB97M-V on a cluster": -0.1}], "agreement": {"margin": 0.03, "all methods but RPBE and ωB97M-V on a cluster": {"on_each_member's_sign": {"agree": 2, "disagree": 0}, "on_each_pair's_order": {"agree": 1, "disagree": 0}}, "all methods": {"on_each_member's_sign": {"agree": 0, "disagree": 2}, "on_each_pair's_order": {"agree": 1, "disagree": 0}}, "HSE06-D3(BJ) against r²SCAN+rVV10": {"on_each_member's_sign": {"agree": 2, "disagree": 0}, "on_each_pair's_order": {"agree": 1, "disagree": 0}, "mean_difference": 0.215, "mean_absolute_difference_as_percent_of_the_mean_size": 56.6, "mean_absolute_difference_in_changes_between_members_as_percent_of_their_mean_size": 35.0}, "rev-vdW-DF2 against r²SCAN+rVV10": {"on_each_member's_sign": {"agree": 2, "disagree": 0}, "on_each_pair's_order": {"agree": 1, "disagree": 0}, "mean_difference": 0.055, "mean_absolute_difference_as_percent_of_the_mean_size": 14.5, "mean_absolute_difference_in_changes_between_members_as_percent_of_their_mean_size": 15.0}, "RPBE against r²SCAN+rVV10": {"on_each_member's_sign": {"agree": 0, "disagree": 2}, "on_each_pair's_order": {"agree": 1, "disagree": 0}, "mean_difference": 1.07, "mean_absolute_difference_as_percent_of_the_mean_size": 281.6, "mean_absolute_difference_in_changes_between_members_as_percent_of_their_mean_size": 40.0}, "ωB97M-V on a cluster against r²SCAN+rVV10": {"on_each_member's_sign": {"agree": 2, "disagree": 0}, "on_each_pair's_order": {"agree": 1, "disagree": 0}, "mean_difference": 0.23, "mean_absolute_difference_as_percent_of_the_mean_size": 60.5, "mean_absolute_difference_in_changes_between_members_as_percent_of_their_mean_size": 50.0}}}, {"quantity": "the adsorption energy, in eV", "methods_and_checks": ["Plane-wave PAW DFT on slabs in VASP 6.6.1, with no zero-point terms. A learned potential proposed the structures, r²SCAN+rVV10 converged them, and any other method is a single point on those. Where 17 saddles from the same search were set against experiments, mostly for small molecules on silicon and metals, r²SCAN+rVV10's energy from the gas was off by 0.38 eV on average (70% of their mean size), and too low in 16. Against seven measured activation energies of eliminations from silanes, halodisilanes and germanes in the gas, r²SCAN+rVV10 with zero-point terms was off by 0.18 eV on average (8%), and missed our mark on the changes between like reactions (0.28 eV off, or about 100% of their mean size). On those molecules ωB97M-V (7%) and CCSD(T) (5%) met our marks. The highest step of one atom's removal didn't predict the measured activation energies of eight whole etches of Si and SiO₂, and missed our mark. Three of those, all by halogens or their atoms, had a stage for which no path to a stable product was found, and the other five were off by 0.8 eV on average (about 80%). These checks, and any counts of repeated searches, are from calculations in our DFT code, another code. The quickest 26 of 28 steps that were searched afresh in both codes had the same sort of outcome, though in one a search found only a part of the path. Their r²SCAN+rVV10 barriers and other energies differed by a mean 0.018 eV (under 2%), and by at most 0.05 eV but for two reaction energies (0.13 and 0.28 eV), whose searches probably found different products. The other 2 weren't compared. RPBE has no dispersion term, so can put a state that dispersion binds, as it does a large adsorbed molecule, far too high. The methods' agreement is therefore also counted without it. A value “on a cluster” is a hybrid's on the slab, corrected to the named method on a cluster that is cut from it, and so isn't independent of that hybrid's."], "members": [{"member": "HF", "note": "Its own record lists a doubt.", "r²SCAN+rVV10": -1.39, "HSE06-D3(BJ)": -1.27, "rev-vdW-DF2": -1.29, "RPBE": -0.58}, {"member": "H₂O", "note": "Its own record lists a doubt.", "r²SCAN+rVV10": -1.35, "HSE06-D3(BJ)": -1.26, "rev-vdW-DF2": -1.28, "RPBE": -0.56, "ωB97M-V on a cluster": -1.23}], "agreement": {"margin": 0.03, "all methods but RPBE and ωB97M-V on a cluster": {"on_each_member's_sign": {"agree": 2, "disagree": 0}, "on_each_pair's_order": {"agree": 0, "disagree": 0, "too_close_to_tell": 1}}, "all methods": {"on_each_member's_sign": {"agree": 2, "disagree": 0}, "on_each_pair's_order": {"agree": 0, "disagree": 0, "too_close_to_tell": 1}}, "HSE06-D3(BJ) against r²SCAN+rVV10": {"on_each_member's_sign": {"agree": 2, "disagree": 0}, "on_each_pair's_order": {"agree": 0, "disagree": 0, "too_close_to_tell": 1}, "mean_difference": 0.105, "mean_absolute_difference_as_percent_of_the_mean_size": 7.7, "mean_absolute_difference_in_changes_between_members_as_percent_of_their_mean_size": 75.0}, "rev-vdW-DF2 against r²SCAN+rVV10": {"on_each_member's_sign": {"agree": 2, "disagree": 0}, "on_each_pair's_order": {"agree": 0, "disagree": 0, "too_close_to_tell": 1}, "mean_difference": 0.085, "mean_absolute_difference_as_percent_of_the_mean_size": 6.2, "mean_absolute_difference_in_changes_between_members_as_percent_of_their_mean_size": 75.0}, "RPBE against r²SCAN+rVV10": {"on_each_member's_sign": {"agree": 2, "disagree": 0}, "on_each_pair's_order": {"agree": 0, "disagree": 0, "too_close_to_tell": 1}, "mean_difference": 0.8, "mean_absolute_difference_as_percent_of_the_mean_size": 58.4, "mean_absolute_difference_in_changes_between_members_as_percent_of_their_mean_size": 50.0}}}, {"quantity": "the reaction energy, in eV", "methods_and_checks": ["Plane-wave PAW DFT on slabs in VASP 6.6.1, with no zero-point terms. A learned potential proposed the structures, r²SCAN+rVV10 converged them, and any other method is a single point on those. Where 17 saddles from the same search were set against experiments, mostly for small molecules on silicon and metals, r²SCAN+rVV10's energy from the gas was off by 0.38 eV on average (70% of their mean size), and too low in 16. Against seven measured activation energies of eliminations from silanes, halodisilanes and germanes in the gas, r²SCAN+rVV10 with zero-point terms was off by 0.18 eV on average (8%), and missed our mark on the changes between like reactions (0.28 eV off, or about 100% of their mean size). On those molecules ωB97M-V (7%) and CCSD(T) (5%) met our marks. The highest step of one atom's removal didn't predict the measured activation energies of eight whole etches of Si and SiO₂, and missed our mark. Three of those, all by halogens or their atoms, had a stage for which no path to a stable product was found, and the other five were off by 0.8 eV on average (about 80%). These checks, and any counts of repeated searches, are from calculations in our DFT code, another code. The quickest 26 of 28 steps that were searched afresh in both codes had the same sort of outcome, though in one a search found only a part of the path. Their r²SCAN+rVV10 barriers and other energies differed by a mean 0.018 eV (under 2%), and by at most 0.05 eV but for two reaction energies (0.13 and 0.28 eV), whose searches probably found different products. The other 2 weren't compared. RPBE has no dispersion term, so can put a state that dispersion binds, as it does a large adsorbed molecule, far too high. The methods' agreement is therefore also counted without it. A value “on a cluster” is a hybrid's on the slab, corrected to the named method on a cluster that is cut from it, and so isn't independent of that hybrid's."], "members": [{"member": "HF", "note": "Its own record lists a doubt. It's to the lowest product found. The path's own is -1.44 eV in r²SCAN+rVV10.", "r²SCAN+rVV10": -1.5, "HSE06-D3(BJ)": -1.31, "rev-vdW-DF2": -1.31, "RPBE": -0.85}, {"member": "H₂O", "note": "Its own record lists a doubt. It's to the lowest product found. The path's own is -1.01 eV in r²SCAN+rVV10.", "r²SCAN+rVV10": -1.07, "HSE06-D3(BJ)": -0.92, "rev-vdW-DF2": -0.91, "RPBE": -0.35}], "agreement": {"margin": 0.03, "all methods but RPBE": {"on_each_member's_sign": {"agree": 2, "disagree": 0}, "on_each_pair's_order": {"agree": 1, "disagree": 0}}, "all methods": {"on_each_member's_sign": {"agree": 2, "disagree": 0}, "on_each_pair's_order": {"agree": 1, "disagree": 0}}, "HSE06-D3(BJ) against r²SCAN+rVV10": {"on_each_member's_sign": {"agree": 2, "disagree": 0}, "on_each_pair's_order": {"agree": 1, "disagree": 0}, "mean_difference": 0.17, "mean_absolute_difference_as_percent_of_the_mean_size": 13.2, "mean_absolute_difference_in_changes_between_members_as_percent_of_their_mean_size": 9.3}, "rev-vdW-DF2 against r²SCAN+rVV10": {"on_each_member's_sign": {"agree": 2, "disagree": 0}, "on_each_pair's_order": {"agree": 1, "disagree": 0}, "mean_difference": 0.175, "mean_absolute_difference_as_percent_of_the_mean_size": 13.6, "mean_absolute_difference_in_changes_between_members_as_percent_of_their_mean_size": 7.0}, "RPBE against r²SCAN+rVV10": {"on_each_member's_sign": {"agree": 2, "disagree": 0}, "on_each_pair's_order": {"agree": 1, "disagree": 0}, "mean_difference": 0.685, "mean_absolute_difference_as_percent_of_the_mean_size": 53.3, "mean_absolute_difference_in_changes_between_members_as_percent_of_their_mean_size": 16.3}}}]}